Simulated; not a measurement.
{"material": "amorphous SiO₂/largely crystalline HfO₂ with an oxide layer of 75% Tc and 25% Be", "family": "dipole layers between amorphous silica and largely crystalline hafnia", "design": {"dopant": "Be", "codopant": "Tc", "share": 75}, "added_cations_1e14_per_cm2": {"Be": 1.81, "Tc": 5.44}, "method": "Learned potentials made this structure. NEP89 quenched the two films, and PET-MAD relaxed them, and then, with every mass set to 25 u, melted the middle of the stack at 5000 K, held it at 3200 K for 4.5 ps, cooled it to 1400 K in 9 ps and then to 100 K, and relaxed it. r²SCAN at 500 eV (PAW, Γ point, dipole correction) then relaxed it for up to 12 steps, towards 0.12 eV/Å. Atoms tagged 0 stayed where the potentials put them, and those tagged 2 moved as one body. The undoped stacks' and crystalline oxides' values were calculated beforehand in the DFT code, with the same PAW files. A threshold shift is the vacuum step of a blank, which is the same stack with a layer of HfO₂, less this stack's. In trials with Tc alone, no chain of bonds joined the silica to the hafnia in 8 of 11 cells. The shift of such a cell is that of two separate faces with the oxide between them, and not of a bonded gate stack.", "check_against_measurements": "This method missed its check: for six elements, differences between mean shifts were 0.32 V off, where 0.25 was allowed and predicting no change gives 0.44. That supports a large change's direction, and not its size. The other quantities are unchecked. No measured shift was compared for Be. No measured shift was compared for Tc.", "limits": "There is no silicon channel, gate metal or fixed charge, and the layer was put at the interface by hand. The potentials have no explicit long-range electrostatics. PET-MAD's energies favour large dipoles more than r²SCAN's do, so it probably exaggerates differences between layers. The slab's free faces can set its gap. The melt's height is fixed by an assumed volume for each oxide, which the added thickness mostly repeats.", "note": "This is one small glass. Its step scatters from glass to glass by 0.6 to 1.2 V, depending on the layer, so only the mean of many is a prediction. A state's shares are as the DFT code divides it among the atoms, and another division would give other shares.", "zero_of_the_shifts": "The blank only adds HfO₂ to HfO₂, which should shift nothing, yet its vacuum step lies 0.26 ± 0.05 V from that of the stack with no layer, for an unknown cause. So the zero of these shifts is unsure by about that much, and those from the blank were mostly more negative than the measured ones.", "r2SCAN": {"vacuum_step_hafnia_less_silica_eV": -0.52, "slab_gap_eV": 1.337, "highest_filled_state_shares": {"O": 0.95, "Si": 0.0, "Hf": 0.05, "Tc": 0.0, "Be": 0.0}, "lowest_empty_state_shares": {"O": 0.48, "Si": 0.01, "Hf": 0.0, "Tc": 0.5, "Be": 0.01}, "threshold_shift_V": -1.073, "largest_force_left_eV_per_angstrom": 0.23, "dopants": {"Be": {"effective_coordination_number": 3.6, "oxygen_bond_angstrom": 1.617, "share_of_its_oxygens_on_Si": 0.25, "share_of_its_oxygens_on_Hf": 0.0}, "Tc": {"effective_coordination_number": 3.91, "oxygen_bond_angstrom": 1.714, "share_of_its_oxygens_on_Si": 0.08, "share_of_its_oxygens_on_Hf": 0.29}}, "Si_O_Si_bridges": 46, "oxygens_on_one_Si": 4, "O_O_bonds": 0}, "structure_from_the_learned_potentials": {"cell_angstrom": [10.5, 10.5, 31.0], "elements": "O O O Si O O Si O O Si Si Si O O Si Si O Si O Si O Si Si Si O O Si O Si O O O Si Si O O Si O O Si O O Si O O O O O O O O O O Si O Si Si O O Si O O O O O O O O Si O O O O O O O Hf Hf Hf Hf Hf Hf O Hf O Hf O O O O Hf O Hf O O O Hf O O Hf O O O O O O Hf Hf O O O O Hf Hf O O O O O O O O O O Hf O O O O O Hf Hf Hf Hf O Hf O Hf O O O O O Hf O O O O O O O O Tc O Tc O O Tc O Tc O Be Tc O O O O O O O Be O O Tc O", "tags": "1001000010000011101111011111001000101000010000101111001100011000011101012112222121111112122211222211221111112121212121112122212122112222121212211111111111111111111111111111111", "positions_angstrom": [[1.559, 10.338, 12.972], [1.394, 6.51, 7.358], [8.62, 4.161, 5.101], [0.595, 6.407, 10.882], [8.257, 10.079, 8.64], [5.277, 7.773, 5.572], [3.845, 8.242, 6.14], [9.301, 0.424, 6.539], [4.803, 8.288, 10.093], [4.896, 7.31, 8.851], [1.675, 0.043, 8.726], [8.517, 4.153, 8.229], [9.757, 8.275, 7.272], [2.667, 0.768, 7.689], [7.893, 10.273, 10.218], [7.078, 2.46, 10.996], [5.698, 2.311, 11.871], [6.628, 7.547, 6.426], [4.423, 5.899, 9.513], [2.548, 0.284, 11.833], [4.066, 2.046, 9.816], [5.196, 7.274, 13.278], [4.367, 3.67, 6.143], [5.242, 9.287, 11.255], [8.602, 9.082, 11.072], [8.133, 6.454, 11.69], [8.639, 5.025, 11.075], [0.038, 7.499, 11.973], [2.022, 5.938, 5.975], [6.277, 7.185, 7.993], [6.295, 10.221, 10.49], [3.202, 4.806, 6.009], [3.911, 0.792, 6.679], [8.727, 9.536, 7.19], [6.527, 2.685, 9.465], [3.847, 7.892, 7.744], [8.948, 7.827, 12.019], [3.892, 2.138, 5.721], [4.679, 3.568, 7.733], [0.535, 7.675, 8.078], [0.061, 2.708, 6.269], [7.893, 3.715, 11.663], [7.195, 4.681, 5.771], [7.486, 8.92, 6.358], [1.434, 8.998, 8.322], [0.747, 5.16, 5.259], [8.585, 8.177, 13.583], [3.81, 9.864, 5.898], [0.077, 7.021, 9.48], [8.171, 1.238, 10.894], [5.934, 8.494, 12.503], [3.008, 1.818, 12.154], [7.202, 4.192, 7.309], [10.064, 4.243, 5.92], [4.409, 2.89, 17.71], [3.707, 5.661, 10.954], [5.148, 2.332, 8.661], [7.341, 6.294, 5.71], [0.371, 0.977, 8.525], [4.16, 2.577, 11.345], [2.005, 0.092, 10.309], [2.702, 7.331, 5.386], [9.688, 4.899, 7.372], [8.979, 2.593, 8.345], [5.714, 4.137, 5.293], [2.181, 6.209, 10.892], [3.754, 4.122, 11.341], [8.239, 5.022, 9.525], [9.943, 1.676, 7.394], [4.495, 6.371, 12.16], [5.21, 1.019, 7.674], [3.962, 9.978, 11.883], [10.004, 0.801, 25.899], [6.458, 7.043, 21.994], [9.97, 1.775, 22.045], [1.255, 3.194, 23.883], [3.007, 4.612, 24.365], [1.255, 1.949, 25.471], [8.26, 7.194, 25.474], [9.985, 5.585, 20.556], [6.507, 4.613, 24.364], [8.254, 2.887, 21.765], [7.074, 10.305, 14.776], [8.287, 8.162, 21.759], [8.243, 1.492, 20.2], [2.999, 0.392, 20.575], [6.478, 9.616, 22.186], [8.266, 8.443, 23.892], [4.74, 4.546, 20.439], [1.256, 5.722, 24.084], [10.008, 9.858, 24.377], [1.258, 8.443, 23.891], [1.224, 2.901, 21.784], [1.172, 4.228, 20.237], [10.011, 8.49, 25.854], [3.006, 8.492, 25.847], [8.256, 1.947, 25.469], [3.004, 3.244, 25.84], [6.565, 4.324, 22.232], [2.806, 5.436, 20.452], [10.005, 3.243, 25.845], [4.755, 0.473, 24.081], [10.041, 9.568, 22.221], [8.29, 9.53, 20.328], [4.666, 9.519, 20.229], [1.182, 6.728, 20.173], [4.794, 8.24, 21.779], [6.607, 5.542, 20.578], [4.758, 5.726, 24.076], [8.191, 2.848, 17.59], [6.504, 3.243, 25.835], [2.897, 4.339, 22.201], [3.004, 9.86, 24.374], [6.54, 0.359, 20.524], [3.011, 6.049, 25.893], [4.773, 1.53, 20.225], [8.258, 0.47, 24.085], [9.999, 4.342, 22.211], [9.464, 5.266, 18.109], [3.032, 1.831, 22.035], [3.006, 0.803, 25.896], [10.029, 7.042, 22.015], [1.254, 0.471, 24.086], [4.753, 3.2, 23.881], [6.506, 9.861, 24.373], [2.394, 6.607, 16.188], [6.508, 6.05, 25.892], [1.255, 9.531, 20.272], [8.262, 3.194, 23.883], [8.259, 5.723, 24.081], [9.992, 0.333, 20.566], [4.765, 2.957, 21.748], [4.754, 1.949, 25.465], [4.759, 7.196, 25.471], [10.007, 6.048, 25.897], [10.008, 4.609, 24.369], [6.167, 6.546, 14.269], [1.258, 7.195, 25.476], [3.222, 5.306, 18.374], [6.509, 8.492, 25.845], [3.021, 9.579, 22.225], [4.757, 8.448, 23.889], [6.504, 0.803, 25.894], [1.277, 8.168, 21.704], [4.853, 5.0, 15.94], [2.689, 0.382, 18.344], [1.397, 0.247, 15.829], [2.325, 3.726, 16.242], [3.868, 7.885, 14.131], [6.385, 9.918, 18.438], [1.212, 8.624, 17.556], [8.282, 6.749, 20.233], [8.006, 4.511, 17.593], [4.05, 8.635, 17.559], [5.512, 8.408, 18.345], [6.42, 7.486, 17.251], [7.569, 4.983, 15.948], [1.285, 10.284, 17.518], [9.82, 0.096, 14.373], [3.694, 4.252, 17.058], [3.159, 7.049, 21.674], [0.958, 10.169, 14.327], [2.246, 7.248, 14.652], [1.77, 5.975, 13.682], [6.57, 4.992, 18.446], [6.5, 1.815, 22.006], [1.246, 1.497, 20.311], [5.341, 7.179, 19.707], [10.27, 5.026, 11.19], [8.817, 8.928, 16.348], [6.203, 5.606, 15.41], [8.268, 4.245, 20.266], [1.008, 8.461, 14.68], [8.538, 9.515, 14.804], [10.346, 0.396, 18.263]]}, "structure_after_r2SCAN": {"cell_angstrom": [10.5, 10.5, 31.0], "elements": "O O O Si O O Si O O Si Si Si O O Si Si O Si O Si O Si Si Si O O Si O Si O O O Si Si O O Si O O Si O O Si O O O O O O O O O O Si O Si Si O O Si O O O O O O O O Si O O O O O O O Hf Hf Hf Hf Hf Hf O Hf O Hf O O O O Hf O Hf O O O Hf O O Hf O O O O O O Hf Hf O O O O Hf Hf O O O O O O O O O O Hf O O O O O Hf Hf Hf Hf O Hf O Hf O O O O O Hf O O O O O O O O Tc O Tc O O Tc O Tc O Be Tc O O O O O O O Be O O Tc O", "tags": "1001000010000011101111011111001000101000010000101111001100011000011101012112222121111112122211222211221111112121212121112122212122112222121212211111111111111111111111111111111", "positions_angstrom": [[1.572, 10.305, 12.974], [1.394, 6.51, 7.358], [8.62, 4.161, 5.101], [0.64, 6.405, 10.888], [8.257, 10.079, 8.64], [5.277, 7.773, 5.572], [3.845, 8.242, 6.14], [9.301, 0.424, 6.539], [4.8, 8.296, 10.085], [4.896, 7.31, 8.851], [1.675, 0.043, 8.726], [8.517, 4.153, 8.229], [9.757, 8.275, 7.272], [2.667, 0.768, 7.689], [7.901, 10.271, 10.218], [7.09, 2.461, 10.991], [5.713, 2.31, 11.871], [6.628, 7.547, 6.426], [4.454, 5.902, 9.535], [2.548, 0.284, 11.833], [4.073, 2.057, 9.823], [5.278, 7.292, 13.306], [4.367, 3.67, 6.143], [5.246, 9.294, 11.244], [8.631, 9.084, 11.057], [8.171, 6.46, 11.676], [8.672, 5.025, 11.071], [0.077, 7.502, 11.967], [2.022, 5.938, 5.975], [6.277, 7.185, 7.993], [6.304, 10.218, 10.473], [3.202, 4.806, 6.009], [3.911, 0.792, 6.679], [8.727, 9.536, 7.19], [6.532, 2.686, 9.46], [3.847, 7.892, 7.744], [8.988, 7.83, 12.001], [3.892, 2.138, 5.721], [4.679, 3.568, 7.733], [0.535, 7.675, 8.078], [0.061, 2.708, 6.269], [7.92, 3.713, 11.643], [7.195, 4.681, 5.771], [7.486, 8.92, 6.358], [1.434, 8.998, 8.322], [0.747, 5.16, 5.259], [8.625, 8.194, 13.563], [3.81, 9.864, 5.898], [0.111, 7.012, 9.484], [8.176, 1.235, 10.892], [5.948, 8.53, 12.494], [3.016, 1.813, 12.157], [7.202, 4.192, 7.309], [10.064, 4.243, 5.92], [4.893, 2.765, 17.545], [3.76, 5.671, 10.992], [5.148, 2.332, 8.661], [7.341, 6.294, 5.71], [0.371, 0.977, 8.525], [4.17, 2.579, 11.357], [2.0, 0.098, 10.307], [2.702, 7.331, 5.386], [9.688, 4.899, 7.372], [8.979, 2.593, 8.345], [5.714, 4.137, 5.293], [2.232, 6.23, 10.922], [3.781, 4.127, 11.368], [8.26, 5.029, 9.522], [9.943, 1.676, 7.394], [4.593, 6.357, 12.189], [5.21, 1.019, 7.674], [3.965, 9.986, 11.86], [10.203, 0.596, 25.847], [6.625, 6.848, 21.904], [10.168, 1.577, 21.998], [1.453, 2.989, 23.831], [3.206, 4.406, 24.312], [1.453, 1.744, 25.419], [8.459, 6.988, 25.422], [10.195, 5.402, 20.511], [6.705, 4.407, 24.312], [8.46, 2.698, 21.717], [7.187, 10.205, 15.023], [8.483, 7.971, 21.707], [8.438, 1.31, 20.145], [3.198, 0.207, 20.529], [6.667, 9.424, 22.132], [8.465, 8.238, 23.84], [4.956, 4.347, 20.361], [1.455, 5.517, 24.032], [10.206, 9.652, 24.325], [1.457, 8.238, 23.839], [1.422, 2.71, 21.738], [1.376, 4.032, 20.191], [10.209, 8.285, 25.802], [3.205, 8.287, 25.795], [8.454, 1.741, 25.417], [3.203, 3.039, 25.787], [6.763, 4.121, 22.174], [3.007, 5.229, 20.386], [10.204, 3.037, 25.792], [4.954, 0.268, 24.028], [10.242, 9.369, 22.158], [8.482, 9.344, 20.276], [4.881, 9.292, 20.124], [1.395, 6.536, 20.129], [4.991, 8.057, 21.742], [6.82, 5.332, 20.521], [4.956, 5.521, 24.024], [8.559, 2.934, 17.206], [6.702, 3.038, 25.783], [3.113, 4.144, 22.136], [3.203, 9.655, 24.321], [6.745, 0.18, 20.486], [3.21, 5.844, 25.84], [4.97, 1.331, 20.175], [8.457, 0.265, 24.033], [10.205, 4.141, 22.163], [9.784, 5.237, 18.166], [3.236, 1.635, 21.986], [3.204, 0.598, 25.843], [10.232, 6.859, 21.961], [1.452, 0.266, 24.034], [4.952, 2.994, 23.829], [6.704, 9.656, 24.321], [2.466, 6.471, 16.166], [6.706, 5.844, 25.84], [1.455, 9.336, 20.2], [8.46, 2.989, 23.831], [8.457, 5.518, 24.028], [10.186, 0.149, 20.526], [4.964, 2.764, 21.694], [4.953, 1.744, 25.413], [4.958, 6.991, 25.419], [10.205, 5.842, 25.845], [10.206, 4.404, 24.317], [6.285, 6.703, 14.339], [1.456, 6.989, 25.423], [3.382, 5.02, 18.295], [6.707, 8.286, 25.792], [3.229, 9.384, 22.159], [4.956, 8.243, 23.836], [6.702, 0.598, 25.841], [1.482, 7.973, 21.638], [5.214, 5.117, 16.072], [2.883, 0.217, 18.298], [1.573, 0.148, 15.823], [2.886, 3.582, 15.93], [3.904, 7.843, 14.154], [6.577, 9.662, 18.342], [1.383, 8.472, 17.495], [8.475, 6.567, 20.201], [8.345, 4.569, 17.485], [4.158, 8.489, 17.538], [5.65, 8.205, 18.231], [6.467, 7.286, 16.993], [7.954, 5.348, 15.969], [1.464, 10.134, 17.5], [9.898, 0.018, 14.487], [4.093, 4.116, 16.971], [3.388, 6.855, 21.581], [1.052, 10.102, 14.361], [2.31, 7.151, 14.652], [1.866, 5.907, 13.631], [6.885, 4.86, 18.378], [6.699, 1.613, 21.956], [1.45, 1.304, 20.274], [5.553, 6.962, 19.534], [10.303, 5.026, 11.183], [8.994, 8.667, 16.354], [6.461, 6.125, 15.74], [8.482, 4.06, 20.229], [1.082, 8.371, 14.668], [8.645, 9.404, 14.9], [10.516, 0.232, 18.226]]}, "run_times": ["melt and quench of 2 cells with the learned potential PET-MAD, 64 runs (175 atoms): 2,237 to 7,540 s each on 4 vCPUs (AMD EPYC, Intel Xeon).", "r²SCAN relaxation, 126 runs (175 atoms): 213 to 1,659 s each on 16 vCPUs (AMD EPYC, Intel Xeon).", "HSE06 single point, 3 runs (175 atoms): 982 to 1,616 s each on 16 vCPUs (AMD EPYC, Intel Xeon)."]}